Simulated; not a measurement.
{"formula": "NaCeO(PO4)", "space_group": "C2/c", "property": "relaxed structure and formation energy", "method": {"name": "r²SCAN", "program": "dft", "known_error": "On oxides and halides in our tests, it missed measured formation enthalpies by 0.07 eV per atom and volumes by 1% on average. Its competing phases and elements may have used any of our builds. Put on one zero, their energies agreed within 0.13 meV per atom in nine of ten, but about one magnetic run in fifty ended in another state."}, "notes": ["A learned potential took the relaxation's first steps, and DFT finished it. No distortion of lower symmetry was looked for, except any that an order of spins or orbitals brings, so the crystal may be unstable against one.", "The hull is built from a list of measured and predicted phases of these elements, in the same method. Most of those were relaxed by a learned potential and then loosely by DFT, which in a few left the potential's cell as it was.", "A label such as O1 counts that element's sites, in the structure's order.", "The formation energy is relative to bcc Na, fcc Ce, black P (measured enthalpies usually start from red P or else from white P, which lies higher) and O₂ molecules.", "Our list of phases has no other structure of this formula, so none was compared.", "The gap in r²SCAN is typically 20 to 30% too narrow, by our tests."], "values": {"formation_energy_eV_per_atom": -2.885, "energy_above_hull_meV_per_atom": 43, "cohesive_energy_eV_per_atom": 5.71, "band_gap_eV": 2.3, "gap_is_direct": true, "least_direct_gap_eV": 2.3, "density_g_per_cm3": 3.93, "volume_Å3_per_atom": 14.48, "magnetic_order": "none", "dimensions_of_bonding": 3, "is_polar": false, "nearest_neighbours_Å": {"P–O": 1.54, "Ce–O": 2.1, "Na–O": 2.27}, "neighbours": {"Na": "7 O (3 at 2.27 to 2.43 and 4 at 2.74 to 3.03 Å) [2 more O at 3.51 Å]", "Ce": "6 O (2 at 2.10, 2 at 2.32 and 2 at 2.34 Å) [CeO₆ octahedron, uneven bonds, angles 86 to 94°]", "P": "4 O (2 at 1.54 and 2 at 1.55 Å)", "O1": "2 Ce at 2.10 Å and 1 Na at 2.27 Å", "O2": "1 P at 1.55 Å, 1 Ce at 2.34 Å and 2 Na at 2.74 and 3.03 Å", "O3": "1 P at 1.54 Å, 1 Ce at 2.32 Å and 1 Na at 2.43 Å"}, "shortest_distances_of_other_pairs_Å": {"Na–P": 3.02, "Na–Ce": 3.63, "Ce–Ce": 3.89}, "lowest_mixture_of_other_formulas": [{"formula": "NaCe2(PO4)3", "space_group": "Cc", "share_of_atoms": 0.45, "formation_energy_eV_per_atom": -2.899, "structure_is_by_analogy": true}, {"formula": "Na4P2O7", "space_group": "P2_12_12_1", "share_of_atoms": 0.325, "formation_energy_eV_per_atom": -2.422, "structure_is_from": "the Materials Project"}, {"formula": "CeO2", "space_group": "Fm-3m", "share_of_atoms": 0.225, "formation_energy_eV_per_atom": -3.718, "structure_is_from": "the Materials Project"}], "energy_above_that_mixture_meV_per_atom": 43}, "structure": {"cell": {"a": 7.143, "b": 9.067, "c": 7.771, "beta": 112.97}, "sites": [["Na", "4e", 0, 0.3386, 0.25], ["Ce", "4a", 0, 0, 0], ["P", "4e", 0, 0.6715, 0.25], ["O", "4e", 0, 0.0879, 0.25], ["O", "8f", 0.0964, 0.2299, 0.6442], ["O", "8f", 0.1609, 0.4306, 0.89]], "relaxed_in": "r²SCAN", "before_relaxation": {"source": "a calculated one from the Alexandria database", "space_group": "C2/c", "cell": {"a": 7.399, "b": 9.112, "c": 7.867, "beta": 114.28}, "sites": [["Na", "4e", 0, 0.3365, 0.25], ["Ce", "4a", 0, 0, 0], ["P", "4e", 0, 0.6678, 0.25], ["O", "4e", 0, 0.0854, 0.25], ["O", "8f", 0.0798, 0.2339, 0.6337], ["O", "8f", 0.1665, 0.4352, 0.8826]]}}, "notes_on_the_results": {"notes": ["Through its 7 O, Na shares edges with 2 Na, 4 Ce and 1 P, and corners with 4 P. Through its 6 O, Ce shares edges with 4 Na, and corners with 2 Ce (Ce–O–Ce 135°) and 4 P. Through its 4 O, P shares an edge with 1 Na, and corners with 4 Na and 4 Ce.", "No moments survive from a start with parallel spins.", "The band gap is direct, at a point near k = (0.45, 0.05, 0.02). The conduction bands are as low at Γ, to within 0.01 eV. Here k is in the reciprocal axes of the conventional cell."]}, "run_times": {"relaxation_and_ground_state": ["The learned potential PET-MAD, first guess at the structure, which DFT may not use (16 atoms): 11 s on 4 vCPUs (AMD EPYC).", "r²SCAN single point (16 atoms, 45 k-points, spin-polarised): 22 s on 4 vCPUs (Intel Xeon).", "r²SCAN single point (16 atoms, 175 k-points): 14 s on 16 vCPUs (Intel Xeon).", "r²SCAN relaxation (16 atoms, 45 k-points, 6 steps): 12 s on 16 vCPUs (Intel Xeon).", "r²SCAN single point with band energies (16 atoms, 45 k-points, bands at 108 k-points): 14 s on 16 vCPUs (Intel Xeon).", "r²SCAN single point with band energies, 2 runs (16 atoms, 45 k-points): 18 s (bands at 19 k-points) and 26 s (bands at 37 k-points) on 4 vCPUs (Intel Xeon).", "Together these used 16 vCPU-minutes."]}}